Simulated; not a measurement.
{"formula": "PdRhF6", "space_group": "P2_1/c", "property": "electric field gradients and quadrupole couplings", "method": {"name": "r²SCAN", "program": "dft", "known_error": "In our tests on 74 crystals, none a known magnet or with a U, 83 quadrupole couplings lay typically 10% from the measured ones, but small ones can be far off, and in four salts with nearly degenerate d orbitals Fe's Mössbauer splittings were mostly 1.6 to 3 times too large."}, "notes": ["The gradients are for atoms at rest. Vzz is the tensor's principal value of largest size. A site's number counts its element's sites in the structure's order.", "The gradients are those of the magnetic state, whose order, uneven filling of the orbitals or slight distortion can give a site a gradient or an asymmetry that the structure's symmetry forbids. Where it makes a site's atoms differ, the largest is given.", "The remaining notes are on the crystal's structure and ground state.", "r²SCAN can choose the wrong magnetic order, or give one to a crystal that really has none."], "caution": "The crystal's structure or ground state is in some doubt; see the notes after the results.", "values": {"sites": {"Pd": {"Vzz_1e21_V_per_m2": null}, "Rh": {"Vzz_1e21_V_per_m2": -6.94, "asymmetry": 0.57}, "F1": {"Vzz_1e21_V_per_m2": 18.9, "asymmetry": 0.7, "Vzz_axis": "at 25° to its shortest bond (to Rh)"}, "F2": {"Vzz_1e21_V_per_m2": 18.5, "asymmetry": 0.7, "Vzz_axis": "at 25° to its shortest bond (to Rh)"}, "F3": {"Vzz_1e21_V_per_m2": 18.3, "asymmetry": 0.47, "Vzz_axis": "at 13° to its shortest bond (to Rh)"}}}, "structure": {"cell": {"a": 4.931, "b": 5.336, "c": 9.026, "beta": 122.28}, "sites": [["Pd", "2a", 0, 0, 0], ["Rh", "2d", 0.5, 0, 0.5], ["F", "4e", 0.0988, 0.1765, 0.4271], ["F", "4e", 0.2634, 0.6838, 0.4243], ["F", "4e", 0.4136, 0.0509, 0.2642]], "relaxed_in": "r²SCAN", "starting_structure": "a calculated one from the Alexandria database"}, "ground_state": {"method": "r²SCAN", "program": "dft", "energy_above_hull_meV_per_atom": 25, "magnetic_order": "antiferromagnetic"}, "notes_on_the_results": {"notes": ["In 10²¹ V/m², Vzz comes out as −14.7 (asymmetry 0.20) at Pd. That isn't given as a value, since it's what is left of large parts that cancel, on which our codes have disagreed.", "By Löwdin's projections, F1's p orbital along the axis of Vzz holds 1.67 electrons, and the two across it 1.93 each on average; F2's p orbital along the axis of Vzz holds 1.68 electrons, and the two across it 1.93 each on average; F3's p orbital along the axis of Vzz holds 1.69 electrons, and the two across it 1.94 each on average. These counts move charge from anions to cations, so they compare only between sites with like neighbours, and to about 0.03 electron. In our tests such counts followed large changes of a gradient, but not always those of about 10%.", "The remaining notes are on the crystal's structure and ground state.", "Another structure of this formula, one built by analogy with a form of NiRhF₆, in space group R-3, lies 10 meV per atom below the crystal.", "Without a U, the gap in r²SCAN of a compound with moments on an open d shell can be several times too narrow."]}, "run_times": {"this_property": ["r²SCAN single point with electric field gradients (16 atoms, 200 k-points, spin-polarised): 46 s on 16 vCPUs (AMD EPYC).", "r²SCAN single point (16 atoms, 200 k-points, spin-polarised): 54 s on 16 vCPUs (AMD EPYC).", "Together these used 27 vCPU-minutes."]}}